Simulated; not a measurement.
{"formula": "TaRhTe2", "space_group": "P2_1/c", "property": "relaxed structure and formation energy", "method": {"name": "r²SCAN+rVV10", "program": "dft", "known_error": "On layered crystals in our tests, it missed measured formation enthalpies by 0.08 eV per atom and volumes by 1.9% on average. Its competing phases and elements may have used any of our builds. Put on one zero, their energies agreed within 0.13 meV per atom in nine of ten, but about one magnetic run in fifty ended in another state."}, "notes": ["A learned potential took the relaxation's first steps, and DFT finished it. No distortion of lower symmetry was looked for, except any that an order of spins or orbitals brings, so the crystal may be unstable against one.", "The values with spin–orbit coupling rest on a further run, with no atom moved. All the others leave it out.", "The hull is built from a list of measured and predicted phases of these elements, in the same method. Most of those were relaxed by a learned potential and then loosely by DFT, which in a few left the potential's cell as it was.", "In our tests the cohesive energies of 22 transition metals missed by 0.4 eV per atom on average, and a compound carries its elements' errors in proportion.", "A label such as Te1 counts that element's sites, in the structure's order.", "The formation energy is relative to fcc Rh, bcc Ta and trigonal Te.", "Our list of phases has no other structure of this formula, so none was compared."], "caution": "Some of these results are doubtful; see the notes after them.", "structure": {"cell": {"a": 8.332, "b": 6.375, "c": 8.023, "beta": 114.83}, "sites": [["Rh", "4e", 0.1112, 0.1553, 0.0607], ["Ta", "4e", 0.024, 0.5284, 0.819], ["Te", "4e", 0.2303, 0.7413, 0.1557], ["Te", "4e", 0.3203, 0.2301, 0.4098]], "relaxed_in": "r²SCAN+rVV10", "before_relaxation": {"source": "a calculated one from the Alexandria database", "space_group": "P2_1/c", "cell": {"a": 8.582, "b": 6.42, "c": 8.091, "beta": 114.51}, "sites": [["Rh", "4e", 0.1107, 0.1543, 0.0595], ["Ta", "4e", 0.023, 0.5285, 0.8184], ["Te", "4e", 0.2246, 0.7397, 0.1538], ["Te", "4e", 0.3138, 0.225, 0.4084]]}}, "values": {"formation_energy_eV_per_atom": -0.45, "energy_above_hull_meV_per_atom": 53, "cohesive_energy_eV_per_atom": 5.24, "band_gap_eV": 0.0, "states_at_fermi_level_per_eV_per_atom": 0.17, "unenhanced_sommerfeld_coefficient_mJ_per_K2_per_mol_of_atoms": 0.39, "density_g_per_cm3": 9.26, "volume_Å3_per_atom": 24.17, "magnetic_order": "none", "formation_energy_with_spin_orbit_eV_per_atom": -0.444, "band_gap_with_spin_orbit_eV": 0.0, "states_at_fermi_level_with_spin_orbit_per_eV_per_atom": 0.17, "dimensions_of_bonding": 2, "is_polar": false, "nearest_neighbours_Å": {"Rh–Rh": 2.61, "Rh–Te": 2.61, "Rh–Ta": 2.68}, "neighbours": {"Rh": "1 Rh at 2.61 Å, 4 Te at 2.61 to 2.81 Å and 4 Ta at 2.68 to 2.96 Å", "Ta": "4 Rh at 2.68 to 2.96 Å, 5 Te at 2.80 to 3.09 Å and 3 Ta (1 at 3.12 and 2 at 3.34 Å) [1 more Te at 3.95 Å]", "Te1": "2 Rh at 2.72 and 2.81 Å and 3 Ta (1 at 2.80, 1 at 2.86 and 1 at 2.95 Å)", "Te2": "2 Rh at 2.61 and 2.65 Å and 2 Ta at 2.80 and 3.09 Å"}, "lowest_mixture_of_other_formulas": [{"formula": "TaRhTe4", "space_group": "Pmn2_1", "share_of_atoms": 0.5, "formation_energy_eV_per_atom": -0.473, "structure_is_from": "the Materials Project"}, {"formula": "TaRh2", "space_group": "I4_1/amd", "share_of_atoms": 0.25, "formation_energy_eV_per_atom": -0.635, "structure_is_from": "our own calculations"}, {"formula": "TaTe2", "space_group": "C2/m", "share_of_atoms": 0.25, "formation_energy_eV_per_atom": -0.428, "structure_is_from": "the Materials Project"}], "energy_above_that_mixture_meV_per_atom": 53}, "notes_on_the_results": {"notes": ["The states at the Fermi level are averaged over about 0.1 eV. Its bands overlap so little that this average may be what gives it most of them, so they and the Sommerfeld coefficient are only rough.", "Through its 4 Te, Rh shares edges with 1 Rh and 4 Ta, and corners with 2 Rh (Rh–Te–Rh 106°) and 2 Ta. Through its 5 Te, Ta shares edges with 4 Rh and 3 Ta, and corners with 2 Rh and 2 Ta (Ta–Te–Ta 115°).", "The strongest bonds, judged by their lengths, form layers, and the shortest contact between those is Te–Te at 3.90 Å.", "The relaxed crystal is itself among the listed phases, one built by analogy with a form of CoTaTe₂.", "No lower state came from starting with parallel spins.", "It has no gap, as the valence and conduction bands overlap, by at least 0.06 eV.", "With spin–orbit coupling it has no gap, as the valence and conduction bands overlap by at least 0.04 eV. Without it there is none, as they overlap by at least 0.06 eV. The two overlaps come from different k-points, so a change in them needn't all be the coupling's.", "Its bands, in r²SCAN+rVV10, touch or overlap only slightly, and that functional can close a real gap."]}, "run_times": {"relaxation_and_ground_state": ["The learned potential PET-MAD, first guess at the structure, which DFT may not use (16 atoms): 15 s on 4 vCPUs (AMD EPYC).", "r²SCAN+rVV10 single point, 4 runs (16 atoms): from 4 s (90 k-points, light settings) to 20 s (90 k-points, spin-polarised, light settings) on 16 vCPUs, summing to 48 s.", "r²SCAN+rVV10 relaxation, 2 runs (16 atoms): 38 s (240 k-points, 2 steps) and 42 s (96 k-points, 9 steps) on 16 vCPUs (Intel Xeon).", "r²SCAN+rVV10 single point with band energies, 3 runs (16 atoms, 120 k-points): from 19 s (bands at 191 k-points) to 27 s (bands at 24 k-points) on 16 vCPUs, summing to 66 s.", "r²SCAN+rVV10 single point with density of states (16 atoms, 75 k-points, 600-point k-mesh for the density of states): 30 s on 16 vCPUs (AMD EPYC).", "r²SCAN+rVV10+SOC single point with density of states (16 atoms, 75 k-points, 600-point k-mesh for the density of states): 18 min on 16 vCPUs (Intel Xeon).", "r²SCAN+rVV10+SOC single point with band energies (16 atoms, 75 k-points, bands at 15 k-points): 52 s on 16 vCPUs (Intel Xeon).", "Together these used 6.1 vCPU-hours."]}}